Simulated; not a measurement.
{"formula": "Ta3N5", "space_group": "Cmcm", "property": "the optical frequencies, with the atoms that move in each", "method": {"name": "lattice dynamics at Γ, starting from the crystal as relaxed in LDA", "program": "our DFT code", "run_in": "LDA", "as_run": ["Our DFT code calculated the vibrations at Γ by perturbation theory in LDA, for the relaxed crystal."], "in_general": "The harmonic frequencies at the zone centre of the primitive cell are calculated in the ground state's own method and magnetic order, for a metal or an insulator. They leave out the longitudinal shift, anharmonicity and the rest of the zone, so they can't show that a crystal is stable. Against 15 or more crystals' measurements, r²SCAN's and HSE06's highest frequency was typically 2 or 3% off, more if soft. Our DFT code gives the force constants, or VASP the forces on displaced atoms, from which our own scripts take them. The scripts impose the crystal's symmetry and the acoustic sum rule, and find the modes."}, "notes": ["Our DFT code calculated the vibrations at Γ by perturbation theory in LDA, for the relaxed crystal."], "structure": {"cell": {"a": 3.852, "b": 10.155, "c": 10.174}, "sites": [["Ta", "4c", 0, 0.199, 0.25], ["Ta", "8f", 0, 0.1337, 0.5595], ["N", "4c", 0, 0.7647, 0.25], ["N", "8f", 0, 0.0471, 0.1201], ["N", "8f", 0, 0.3085, 0.0732]], "relaxed_in": "LDA", "starting_structure": "a measured one from the Crystallography Open Database"}, "values": {"lowest_optical_vibration_at_Γ_in_cm⁻¹": 85, "highest_vibration_at_Γ_without_the_longitudinal_shift_in_cm⁻¹": 899}, "notes_on_the_results": {"notes": ["Optical vibrations at Γ in cm⁻¹, each with the element that has the largest share of its kinetic energy: 85 (92% Ta), 88 (95% Ta), 93 (93% Ta), 101 (99% Ta), 109 (97% Ta), 122 (98% Ta), 122 (99% Ta), 127 (96% Ta), 142 (99% Ta), 160 (95% Ta), 171 (100% N), 173 (91% Ta), 186 (97% Ta), 203 (97% Ta), 233 (98% Ta), 238 (95% N), 269 (95% N), 271 (97% Ta), 289 (89% N), 290 (94% N), 335 (92% N), 345 (94% N), 405 (96% N), 410 (96% N), 480 (96% N), 484 (94% N), 509 (98% N), 521 (98% N), 527 (97% N), 529 (100% N), 555 (97% N), 559 (97% N), 561 (97% N), 593 (99% N), 602 (97% N), 609 (99% N), 622 (100% N), 690 (96% N), 699 (99% N), 709 (99% N), 746 (99% N), 786 (99% N), 856 (98% N), 865 (99% N), 899 (100% N). In a polar crystal these are the transverse frequencies.", "Each element's frequency in cm⁻¹, if one of its atoms moved in every primitive cell, all in step, with the other atoms held, as a root mean square over sites and directions: Ta 176 and N 566. That leaves out the forces between an atom and its own copies, the nearest 3.9 Å away, so an atom that moved alone could be far faster. The root mean square of all the frequencies at Γ, with the three acoustic ones as zero, is 460 cm⁻¹."]}, "run_times": {"this_calculation": ["Our DFT code, LDA DFPT Γ-point phonons with their ground state (16 atoms, 108 k-points): 56 s on 16 vCPUs (AMD EPYC)."]}}